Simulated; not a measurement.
{"formula": "SiP", "space_group": "Cmc2_1", "property": "an insulator's gap by GW with its levels iterated, and r²SCAN's screening held", "method": {"name": "evGW₀, starting from the crystal as relaxed in r²SCAN+rVV10", "program": "VASP 6.6.1; our DFT code", "as_run": ["evGW₀, by VASP on top of our DFT code's G₀W₀, on the structure that r²SCAN+rVV10 relaxed in our DFT code, without spin–orbit coupling or phonons. The levels in G are iterated, while the orbitals and the screening stay r²SCAN's."], "by_quantity": ["band gap, least direct gap: evGW₀"], "in_general": "The quasiparticle levels are put back into the Green's function until they reproduce themselves, while the orbitals and the screening stay r²SCAN's. That suits s and p semiconductors, and fails where r²SCAN's bands are poor. Spin–orbit coupling and phonons are left out. On nine simple solids it missed measured gaps, with phonons' effect removed, by 0.1 eV on average and 0.4 at worst. Our DFT code calculates the first step and VASP the further cycles. Our own scripts extrapolate the first step in plane waves and k-points, add the cycles' change, and interpolate onto denser bands."}, "notes": ["evGW₀, by VASP on top of our DFT code's G₀W₀, on the structure that r²SCAN+rVV10 relaxed in our DFT code, without spin–orbit coupling or phonons. The levels in G are iterated, while the orbitals and the screening stay r²SCAN's."], "structure": {"cell": {"a": 3.518, "b": 20.508, "c": 13.827}, "sites": [["Si", "4a", 0, 0.0599, 0], ["Si", "4a", 0, 0.1707, 0.0416], ["Si", "4a", 0, 0.2021, 0.6129], ["Si", "4a", 0, 0.205, 0.4438], ["Si", "4a", 0, 0.4326, 0.9288], ["Si", "4a", 0, 0.4356, 0.0981], ["P", "4a", 0, 0.0004, 0.6401], ["P", "4a", 0, 0.1138, 0.3521], ["P", "4a", 0, 0.2311, 0.9018], ["P", "4a", 0, 0.3106, 0.6423], ["P", "4a", 0, 0.3444, 0.1897], ["P", "4a", 0, 0.4589, 0.3993]], "relaxed_in": "r²SCAN+rVV10", "starting_structure": "a measured one from the Crystallography Open Database"}, "values": {"band_gap_by_evGW₀_in_eV": 2.18, "least_direct_gap_by_evGW₀_in_eV": 2.33}, "notes_on_the_results": {"notes": ["Band gap by evGW₀: 2.18 eV, indirect, from Γ to a point near k = (0.36, 0.93, 0). The least direct gap is 2.33 eV, at Γ. Here k is in the reciprocal axes of the conventional cell.", "Between the two edge states r²SCAN gives a gap of 1.46 eV, one step of GW from it gives 2.09 and evGW₀ gives 2.18.", "One step keeps only the share Z of the correction, 0.77 at the top and 0.79 at the bottom, and iterating the levels restores part of the rest.", "Convergence: the first step is our DFT code's, extrapolated in its k-mesh and basis, with a remainder that is fitted to higher cutoffs in small cells. What the cycles add to it is VASP's, on 5 k-points with the screening cut off at 100 eV. The numerical error is about ±0.08 eV, its largest part from the first step's extrapolations."], "on_the_method": {"caveats": ["The numerical error is about ±0.08 eV, its largest part from the first step's extrapolations."], "uncertainty_of_the_calculation": {"band gap": "0.08 eV"}}}, "run_times": {"this_calculation": ["Our DFT code, G₀W₀@r²SCAN quasiparticle energies with their ground state, 3 runs (24 atoms): from 6.8 min (10 k-points, 1,186 bands, 100 eV screening cutoff) to 20 min (20 k-points, 1,186 bands, 100 eV screening cutoff) on 16 vCPUs (AMD EPYC), summing to 37 min.", "Our DFT code, G₀W₀@r²SCAN quasiparticle energies with their ground state, 2 runs (24 atoms, 3 k-points): 3.2 min (1,186 bands, 100 eV screening cutoff) and 12 min (1,272 bands, 105 eV screening cutoff) on 4 vCPUs (AMD EPYC).", "Our DFT code, G₀W₀@r²SCAN quasiparticle energies with their ground state (24 atoms, 3 k-points, 4,802 bands, 260 eV screening cutoff): 16 min on 60 vCPUs (AMD EPYC).", "Our DFT code, r²SCAN+rVV10 single point with band energies (24 atoms, 20 k-points, bands at 7 k-points): 22 s on 4 vCPUs (AMD EPYC)."]}}